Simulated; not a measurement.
{"formula": "LaY2AlC", "space_group": "P4/mmm", "property": "relaxed structure and formation energy", "method": {"name": "r²SCAN", "program": "dft", "known_error": "On alloys and other crystals with few anions or none in our tests, it missed measured formation enthalpies by 0.05 eV per atom and volumes by 1.5% on average. Its competing phases and elements may have used any of our builds. Put on one zero, their energies agreed within 0.13 meV per atom in nine of ten, but about one magnetic run in fifty ended in another state."}, "notes": ["A learned potential took the relaxation's first steps, and DFT finished it. No distortion of lower symmetry was looked for, except any that an order of spins or orbitals brings, so the crystal may be unstable against one.", "The hull is built from a list of measured and predicted phases of these elements, in the same method. Most of those were relaxed by a learned potential and then loosely by DFT, which in a few left the potential's cell as it was.", "In our tests the cohesive energies of 22 transition metals missed by 0.4 eV per atom on average, and a compound carries its elements' errors in proportion.", "Our list of phases has no other structure of this formula, so none was compared."], "caution": "Some of these results are doubtful; see the notes after them.", "structure": {"cell": {"a": 4.933, "c": 5.169}, "sites": [["La", "1a", 0, 0, 0], ["Y", "2e", 0, 0.5, 0.5], ["Al", "1c", 0.5, 0.5, 0], ["C", "1b", 0, 0, 0.5]], "relaxed_in": "r²SCAN", "before_relaxation": {"source": "a calculated one from the Alexandria database", "space_group": "P4/mmm", "cell": {"a": 4.939, "c": 5.14}, "sites": [["La", "1a", 0, 0, 0], ["Y", "2e", 0, 0.5, 0.5], ["Al", "1c", 0.5, 0.5, 0], ["C", "1b", 0, 0, 0.5]]}}, "values": {"formation_energy_eV_per_atom": -0.406, "energy_above_hull_meV_per_atom": 56, "cohesive_energy_eV_per_atom": 5.08, "band_gap_eV": 0.0, "states_at_fermi_level_per_eV_per_atom": 0.29, "unenhanced_sommerfeld_coefficient_mJ_per_K2_per_mol_of_atoms": 0.69, "density_g_per_cm3": 4.7, "volume_Å3_per_atom": 25.16, "magnetic_order": "none", "dimensions_of_bonding": 3, "is_polar": false, "nearest_neighbours_Å": {"Y–C": 2.47, "La–C": 2.58, "La–Al": 3.49}, "neighbours": {"La": "2 C at 2.58 Å (180° apart), 4 Al at 3.49 Å and 8 Y at 3.57 Å", "Y": "2 C at 2.47 Å (180° apart), 4 Y at 3.49 Å, 4 La at 3.57 Å and 4 Al at 3.57 Å", "Al": "4 La at 3.49 Å and 8 Y at 3.57 Å [cuboctahedron]", "C": "4 Y at 2.47 Å and 2 La at 2.58 Å [CY₄La₂ octahedron]"}, "lowest_mixture_of_other_formulas": [{"formula": "Y3AlC", "space_group": "Pm-3m", "share_of_atoms": 0.667, "formation_energy_eV_per_atom": -0.534, "structure_is_from": "the Materials Project"}, {"formula": "La2C", "space_group": "R-3m", "share_of_atoms": 0.2, "formation_energy_eV_per_atom": -0.223, "structure_is_by_analogy": true}, {"formula": "LaAl", "space_group": "Cmcm", "share_of_atoms": 0.133, "formation_energy_eV_per_atom": -0.466, "structure_is_from": "the Materials Project"}], "energy_above_that_mixture_meV_per_atom": 56}, "notes_on_the_results": {"notes": ["The states at the Fermi level are averaged over about 0.1 eV. Its bands overlap so little that this average may be what gives it most of them, so they and the Sommerfeld coefficient are only rough.", "The formation energy is relative to double hcp La, hcp Y (ferromagnetic in r²SCAN, unlike the real metal; the moments lower that metal by about 40 meV per Y atom), fcc Al and graphite.", "No lower state came from starting with parallel spins.", "It has no gap, as the valence and conduction bands overlap, by at least 0.18 eV."]}, "run_times": {"relaxation_and_ground_state": ["The learned potential PET-MAD, first guess at the structure, which DFT may not use (5 atoms): 17 s on 4 vCPUs (AMD EPYC).", "r²SCAN single point, 5 runs (5 atoms): from 5 s (250 k-points, light settings) to 8 s (686 k-points) on 4 vCPUs (AMD EPYC), summing to 34 s.", "r²SCAN relaxation (5 atoms, 288 k-points, 4 steps): 9 s on 4 vCPUs (AMD EPYC).", "r²SCAN single point with band energies, 3 runs (5 atoms, 320 k-points): from 7 s (bands at 10 k-points) to 11 s (bands at 165 k-points) on 4 vCPUs (AMD EPYC), summing to 25 s.", "r²SCAN single point with band energies (5 atoms, 320 k-points, bands at 532 k-points): 7 s on 16 vCPUs (AMD EPYC).", "Together these used 7.5 vCPU-minutes."]}}